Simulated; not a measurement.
{"formula": "Sr3Pd4Sn2", "space_group": "C2/m", "property": "plasma frequency and Fermi velocity", "method": {"name": "r²SCAN", "program": "The DFT code and BoltzTraP2 26.3.1", "known_error": "In our tests on 28 metals, its plasma frequencies missed the measured ones by 13% in the median and were mostly too high, most of all in the magnets Fe and FeSn, at 1.7 and 2.6 times the measured."}, "notes": ["BoltzTraP2 interpolated the bands from 1990 irreducible k-points. The sums over the Fermi surface are at 300 K, without spin–orbit coupling. The plasma frequency is Drude's, unscreened. All electrons are taken to have one mean free path λ, which isn't calculated. Correlations that make electrons heavier are left out."], "structure": {"cell": {"a": 11.07, "b": 4.604, "c": 8.974, "beta": 99.83}, "sites": [["Sr", "2a", 0, 0, 0], ["Sr", "4i", 0.3758, 0, 0.6155], ["Pd", "4i", 0.0873, 0, 0.6361], ["Pd", "4i", 0.2657, 0, 0.9144], ["Sn", "4i", 0.3202, 0, 0.2195]], "relaxed_in": "r²SCAN", "starting_structure": "a calculated one from the Open Quantum Materials Database"}, "values": {"plasma_frequency_eV": 3.75, "rms_fermi_velocity_1e5_m_per_s": 5.1, "resistivity_times_mean_free_path_1e-16_ohm_m2": 20.6, "lowest_plasma_frequency_eV": 1.46, "highest_plasma_frequency_eV": 5.37, "resistivity_times_mean_free_path_along_best_axis_1e-16_ohm_m2": 11.6, "resistivity_times_mean_free_path_along_worst_axis_1e-16_ohm_m2": 81.0}, "ground_state": {"method": "r²SCAN", "program": "dft", "energy_above_hull_meV_per_atom": 17, "magnetic_order": "none"}, "notes_on_the_results": {"notes": ["The plasma frequency is 5.37 eV along b, 3.35 at 16° from the normal to the ab plane and 1.46 at 16° from a, with a root mean square of 3.75. On their own k-mesh, these sums have 0.52 states per eV and atom at the Fermi level.", "The resistivity times λ is 11.6 × 10⁻¹⁶ Ω m² along b, 21.3 at 14° from the normal to the ab plane and 81.0 at 14° from a, with a harmonic mean of 20.6."]}, "run_times": {"this_property": ["r²SCAN single point with band energies, 8 runs (9 atoms, 200 k-points): from 14 s (bands at 102 k-points) to 35 s (bands at 995 k-points) on 16 vCPUs (AMD EPYC), summing to 3.6 min.", "BoltzTraP2, band interpolation and Boltzmann transport, 4 runs (9 atoms, 5 bands): from 7 s (102 irreducible k-points) to 15 s (1,990 irreducible k-points) on 4 vCPUs (AMD EPYC), summing to 39 s.", "Together these used 60 vCPU-minutes."]}}